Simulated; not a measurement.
{"formula": "TaNb2Rh3", "space_group": "P4/mmm", "property": "relaxed structure and formation energy", "method": {"name": "r²SCAN", "program": "dft", "known_error": "On alloys and other crystals with few anions or none in our tests, it missed measured formation enthalpies by 0.05 eV per atom and volumes by 1.5% on average. Its competing phases and elements may have used any of our builds. Put on one zero, their energies agreed within 0.13 meV per atom in nine of ten, but about one magnetic run in fifty ended in another state."}, "notes": ["A learned potential took the relaxation's first steps, and DFT finished it. No distortion of lower symmetry was looked for, except any that an order of spins or orbitals brings, so the crystal may be unstable against one.", "The values with spin–orbit coupling rest on a further run, with no atom moved. All the others leave it out.", "The hull is built from a list of measured and predicted phases of these elements, in the same method. Most of those were relaxed by a learned potential and then loosely by DFT, which in a few left the potential's cell as it was.", "In our tests the cohesive energies of 22 transition metals missed by 0.4 eV per atom on average, and a compound carries its elements' errors in proportion.", "The states at the Fermi level are averaged over about 0.1 eV.", "A label such as Rh1 counts that element's sites, in the structure's order.", "The formation energy is relative to bcc Ta, bcc Nb and fcc Rh.", "Our list of phases has no other structure of this formula, so none was compared."], "structure": {"cell": {"a": 2.852, "c": 11.528}, "sites": [["Ta", "1a", 0, 0, 0], ["Nb", "2g", 0, 0, 0.3336], ["Rh", "1d", 0.5, 0.5, 0.5], ["Rh", "2h", 0.5, 0.5, 0.1637]], "relaxed_in": "r²SCAN", "before_relaxation": {"source": "a calculated one from the Alexandria database", "space_group": "P4/mmm", "cell": {"a": 2.879, "c": 11.578}, "sites": [["Ta", "1a", 0, 0, 0], ["Nb", "2g", 0, 0, 0.3327], ["Rh", "1d", 0.5, 0.5, 0.5], ["Rh", "2h", 0.5, 0.5, 0.1636]]}}, "values": {"formation_energy_eV_per_atom": -0.47, "energy_above_hull_meV_per_atom": 29, "cohesive_energy_eV_per_atom": 6.66, "band_gap_eV": 0.0, "states_at_fermi_level_per_eV_per_atom": 0.76, "unenhanced_sommerfeld_coefficient_mJ_per_K2_per_mol_of_atoms": 1.79, "density_g_per_cm3": 11.96, "volume_Å3_per_atom": 15.63, "magnetic_order": "none", "formation_energy_with_spin_orbit_eV_per_atom": -0.471, "band_gap_with_spin_orbit_eV": 0.0, "states_at_fermi_level_with_spin_orbit_per_eV_per_atom": 0.76, "dimensions_of_bonding": 3, "is_polar": false, "nearest_neighbours_Å": {"Ta–Rh": 2.76, "Nb–Rh": 2.78}, "neighbours": {"Ta": "8 Rh at 2.76 Å and 4 Ta at 2.85 Å [cuboctahedron]", "Nb": "8 Rh (4 at 2.78 and 4 at 2.81 Å) and 4 Nb at 2.85 Å [cuboctahedron]", "Rh1": "8 Nb at 2.78 Å and 4 Rh at 2.85 Å [cuboctahedron]", "Rh2": "4 Ta at 2.76 Å, 4 Nb at 2.81 Å and 4 Rh at 2.85 Å [cuboctahedron]"}, "shortest_distances_of_other_pairs_Å": {"Ta–Nb": 3.85}, "lowest_mixture_of_other_formulas": [{"formula": "Nb2Rh", "space_group": "P4_2/mnm", "share_of_atoms": 0.5, "formation_energy_eV_per_atom": -0.365, "structure_is_from": "Alexandria"}, {"formula": "TaRh2", "space_group": "I4_1/amd", "share_of_atoms": 0.5, "formation_energy_eV_per_atom": -0.633, "structure_is_from": "our own calculations"}], "energy_above_that_mixture_meV_per_atom": 29}, "notes_on_the_results": {"notes": ["No lower state came from starting with parallel or opposed spins."]}, "run_times": {"relaxation_and_ground_state": ["The learned potential PET-MAD, first guess at the structure, which DFT may not use (6 atoms): 12 s on 4 vCPUs (Intel Xeon).", "r²SCAN single point, 12 runs: from 7 s (6 atoms, 324 k-points, light settings) to 28 s (12 atoms, 200 k-points, spin-polarised, light settings) on 4 vCPUs (AMD EPYC), summing to 2.6 min.", "r²SCAN relaxation (6 atoms, 392 k-points, 5 steps): 16 s on 4 vCPUs (AMD EPYC).", "r²SCAN single point with band energies (6 atoms, 484 k-points, bands at 207 k-points): 20 s on 4 vCPUs (AMD EPYC).", "r²SCAN single point with density of states (6 atoms, 200 k-points, 1,600-point k-mesh for the density of states): 16 s on 4 vCPUs (AMD EPYC).", "r²SCAN+SOC single point with density of states (6 atoms, 200 k-points, 1,600-point k-mesh for the density of states): 13 s on 16 vCPUs (AMD EPYC).", "Together these used 18 vCPU-minutes."]}}